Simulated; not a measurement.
{"formula": "CsNaCoBr4", "space_group": "P2_1/m", "property": "magnetic ordering temperature, exchange couplings and magnons", "method": {"name": "r²SCAN+U+rVV10 (U = 2.3 eV on Co) fit to collinear orders' energies, with a classical Monte Carlo", "program": "The DFT code and UppASD 6.0.2", "known_error": "On oxides and fluorides with a U it was mostly too low, and came within a quarter of the measured ordering temperature for 7 of 9 in our first test but only 1 of 11 in a second, where it gave 0.1 to 2 times the measured one, and it was far too high for a ferromagnetic iodide."}, "notes": ["These values belong to the calculated collinear order, which may well not be the real one, and another order would have others.", "The couplings are from the energies of collinear orders, with the relaxed crystal held. 15 runs were made, in cells of up to 28 atoms. The k-meshes have 12 to 24 points.", "The model leaves out anisotropy, which can hold a collinear order against a small gain.", "The Curie–Weiss temperature is much rougher than an ordering temperature, and can have the wrong sign where couplings compete.", "A coupling's neighbours are the number of such pairs that an atom of its first site has, on average.", "With the same couplings, quantum spins S would have mean-field and Curie–Weiss temperatures (S + 1)/S times as large as these classical ones.", "With a U the couplings and magnons may still be too strong. Classical spins order too low, which can hide that in the temperature.", "The remaining notes are on the crystal's structure and ground state.", "In our tests on five chlorides and bromides, the gap in r²SCAN with a U was up to 1.5 eV too narrow.", "r²SCAN+U+rVV10 can choose the wrong magnetic order, or give one to a crystal that really has none."], "caution": "Some of these results are doubtful; see the notes after them.", "structure": {"cell": {"a": 6.792, "b": 7.395, "c": 9.618, "beta": 109.51}, "sites": [["Cs", "2e", 0.2498, 0.25, 0.4368], ["Na", "2e", 0.2835, 0.25, 0.9511], ["Co", "2e", 0.7063, 0.25, 0.8232], ["Br", "2e", 0.8801, 0.25, 0.6409], ["Br", "2e", 0.9483, 0.25, 0.0687], ["Br", "4f", 0.4713, -0.0047, 0.7854]], "relaxed_in": "r²SCAN+U+rVV10 (U = 2.3 eV on Co)", "starting_structure": "a calculated one from the Alexandria database"}, "values": {"neel_temperature_K": null, "mean_field_temperature_K": null, "curie_weiss_temperature_K": -6.1, "model_keeps_the_order": false, "magnon_bandwidth_meV": null, "mean_spins_with_what_they_induce_μB": {"Co": 3.0}, "chief_couplings": [{"pair": "Co–Co", "distance_Å": 5.67, "neighbours": 2, "spins": "half opposed", "J_meV": -0.09}, {"pair": "Co–Co", "distance_Å": 6.28, "neighbours": 2, "spins": "half opposed", "J_meV": -0.03}, {"pair": "Co–Co", "distance_Å": 6.79, "neighbours": 2, "spins": "opposed", "J_meV": -0.04}, {"pair": "Co–Co", "distance_Å": 6.97, "neighbours": 2, "spins": "half opposed", "J_meV": -0.15}, {"pair": "Co–Co", "distance_Å": 7.4, "neighbours": 2, "spins": "opposed", "J_meV": -0.47}, {"pair": "Co–Co", "distance_Å": 9.21, "neighbours": 2, "spins": "half opposed", "J_meV": -0.02}]}, "ground_state": {"method": "r²SCAN+U+rVV10", "program": "dft", "energy_above_hull_meV_per_atom": 36, "magnetic_order": "antiferromagnetic"}, "notes_on_the_results": {"notes": ["They are fitted to E = −Σ J e·e over pairs of unit vectors, so a positive J favours parallel spins. There are 6 couplings, out to 9.2 Å, which take in those of longer bonds. The fit misses the energies by 0.00 meV per spin, where those energies span 1.3 meV per spin.", "All of one atom's couplings add up to: Co +1.02 meV. In such a sum each counts as positive where it favours this order. In the model, parallel spins lie 1.3 meV per spin above this order, with the structure held.", "Cooled in UppASD, the model ends in a spiral or canted state, 0.01 meV per spin below this order. That gain is 1.6% of the cooled state's energy. In that state the Co–Co pairs at 6.97 Å that are parallel in this order have a mean cosine of −0.03, and the Co–Co pairs at 6.97 Å that are opposed in this order have a mean cosine of −0.14.", "In a classical Monte Carlo (UppASD) the cooled state orders at 1.2 K, against 3.9 K in mean field. Since that state isn't the collinear order that was calculated, neither of its temperatures is given as a value. In one direction its order has next to no stiffness, since its layers or chains are hardly coupled or since couplings cancel, and a lone layer or chain of such spins never quite orders. So the Monte Carlo's figure is only an estimate: the temperature at which the order spreads across the finite sample that was simulated, or across one of its layers. Whether and where the real crystal orders would depend on its anisotropy and on quantum fluctuations, which are left out."]}, "run_times": {"this_property": ["r²SCAN+U+rVV10 single point, 13 runs (28 atoms, 12 k-points, spin-polarised): 16 to 36 s each on 16 vCPUs (Intel Xeon), summing to 5.2 min.", "r²SCAN+U+rVV10 single point, 2 runs (14 atoms, 24 k-points, spin-polarised): 34 to 49 s each on 4 vCPUs (Intel Xeon).", "UppASD, classical Heisenberg Monte Carlo temperature scan with the model's ground state (4 spins and 24 couplings per cell, supercells of some thousands of spins): 37 s on 16 vCPUs (AMD EPYC).", "Together these used 99 vCPU-minutes."]}}